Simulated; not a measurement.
{"formula": "CaCu2O4", "space_group": "I4_1/a", "property": "point defect", "of": {"defect": "C on O's site"}, "method": {"name": "r²SCAN supercell at one k-point, searched from several starting structures in PBEsol, corrected for its size, and set against HSE06's band edges", "program": "VASP 6.6.1, with our DFT code for the band edges and the permittivity, and pydefect 0.10.1 for the correction", "known_error": "Twenty-four acceptors' levels were 0.26 eV from measured ones on average, and mostly too deep; formation energies were 0.5 eV off for Schottky and Frenkel pairs, nearly all in halides, and a like calculation of neutral oxygen vacancies was 0.8 eV off."}, "notes": ["Charges from +2 to −2 were calculated, in a supercell of 84 atoms whose images lie 10.2 Å apart. There, at one mean-value k-point, away from Γ, VASP relaxed 17 defect structures with PBEsol, and then, with r²SCAN, the best at each charge that the defect held. A relaxation stops, often at its first step in the second functional, once it is predicted to gain under 4 meV more in the first or 8 meV in the second, and that gain is counted. One that runs out of steps may have up to 50 meV left. The size correction (after Kumagai and Oba) uses a static permittivity of 10.1 to 14.5 by axis.", "Only the nearest neighbours are listed, so longer bonds may be left out.", "The remaining notes are on the crystal's structure and ground state.", "In our tests on oxides and fluorides of Cu or Ag that is beyond divalent, the gap in r²SCAN was typically 45 to 65% narrower than HSE06's, which may itself be too wide."], "caution": "Some of these results are doubtful; see the notes after them.", "values": {"stable_charges": null, "transition_levels": null, "formation_energy_with_fermi_level_at_valence_band_top_eV": null, "formation_energy_with_fermi_level_in_mid_gap_eV": null}, "structure": {"origin_choice": 2, "cell": {"a": 5.706, "c": 9.391}, "sites": [["Ca", "4a", 0, 0.25, 0.125], ["Cu", "8d", 0, 0, 0.5], ["O", "16f", 0.1423, 0.0246, 0.3257]], "relaxed_in": "r²SCAN", "starting_structure": "a calculated one from the Materials Project"}, "ground_state": {"method": "r²SCAN", "program": "our DFT code", "energy_above_hull_meV_per_atom": 0, "magnetic_order": "none"}, "notes_on_the_results": {"notes": ["The band edges are HSE06's, by our DFT code, 2.3 eV apart. Aligned by the mean electrostatic potential, HSE06's valence-band top lies 0.99 eV below r²SCAN's, and its conduction-band bottom 0.36 eV above r²SCAN's, whose gap is 0.91 eV with the supercell's settings. Unless it is said below, a deep level stays put while those edges move, so its depth changes by that edge's shift.", "The defect's levels aren't settled, since at a charge of +2 and 0 a run didn't finish or didn't settle.", "The study goes on without counting those runs of the defect, so none of the numbers below is settled. As the Fermi level rises through the gap, the defect's charge goes from +1 to 0. (+1/0) isn't settled: at a charge of 0, a state that holds its electron may be missing. It isn't known whether the defect can turn negative.", "At a charge of +1, with one unpaired electron and 52% of the atoms' spin on one Cu, it has 1 O at 1.20 Å and 2 Cu at 1.84 Å, where O had 2 Cu at 1.83 Å and 2 Ca at 2.42 to 2.46 Å (of which 2 Ca are now 2.97 to 3.14 Å away), and lies 0.5 Å off the site, and one O atom has moved 1.9 Å towards the defect's site.", "Formation energy, not settled: 6.85 eV with the Fermi level in mid-gap (5.72 eV at the valence-band top and 7.78 eV or less at the conduction-band bottom), with chemical potentials, counted from the elements at 0 K, of −3.94 eV for C and −0.88 eV for O, in equilibrium with solid CaCO₃ from the Materials Project, solid CaCu₃O₄ from the Materials Project and solid Ca₂CuO₃ from the Materials Project. By these energies the crystal can't form from O₂ at 1000 K and 1 bar (−1.10 eV for O), so the growth that needs the least of that gas is taken, whether or not it is the best.", "At a charge of +2 and 0 at least one starting structure didn't settle, or rearranged the whole cell, and is left out.", "These further numbers aren't settled. By r²SCAN's own states, at +2, +1 and 0, (+1/0) lies 0.36 eV inside the conduction band. A carrier in a wide orbital is counted from its band edge there, and moves with it from r²SCAN to HSE06. The energy of so spread an electron depends on the cell. At its one k-point, the perfect crystal's lowest empty level lies 0.02 eV above the conduction-band bottom.", "The remaining notes are on the crystal's structure and ground state.", "Learned potentials relaxed some other structures of this formula and put them higher, and DFT didn't calculate them, so one may still be lower."]}, "run_times": {"this_property": ["Our DFT code, r²SCAN single point (14 atoms, 4×4×4 k-mesh): 4 s on 4 vCPUs (AMD EPYC 9R45).", "Our DFT code, HSE06 single point with band energies (14 atoms, 5×5×5 k-mesh, bands at 2 k-points): 71 s on 16 vCPUs (AMD EPYC).", "Our DFT code, r²SCAN single point with band energies (14 atoms, 5×5×5 k-mesh, bands at 4 k-points): 27 s on 4 vCPUs (AMD EPYC 7571).", "Our DFT code, r²SCAN DFPT Γ-point phonons, permittivity and Born charges with their ground state (14 atoms, 144 k-points, further k-points of its own for the field's response): 92 s on 16 vCPUs (AMD EPYC).", "pydefect, finite-size charge corrections, 15 runs: 2 to 3 s each on 4 vCPUs (AMD EPYC), summing to 36 s.", "Its runs, timed or not, include those on the perfect crystal, and any on an element, but not those behind its hull of competing phases."]}}